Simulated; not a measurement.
{"formula": "NiTiMoO6", "space_group": "P4_2nm", "property": "refractive index and optical absorption", "method": {"name": "r²SCAN+U by independent particles, moved to HSE06's gap, without excitons, local fields, phonons or spin–orbit coupling", "program": "dft", "known_error": "We have no test on magnets, and in our tests on 54 other crystals with direct gaps over 1.2 eV, it missed the refractive index measured below the gap by 3% on average."}, "notes": ["In a magnet one shift for all transitions is crude, and those within an ion's own shell, which colour many such crystals, are missing.", "The onsets share the error of HSE06's gap. In our tests on 44 magnetic insulators of 3d metals, HSE06 missed the measured gap, mostly an edge of absorption, by 0.7 eV on average, and was usually too wide.", "The remaining notes are on the crystal's structure and ground state.", "In our tests on oxides of divalent Mn or Ni, the gap in r²SCAN with a U was mostly too narrow, by up to 1.8 eV.", "r²SCAN+U can choose the wrong magnetic order, or give one to a crystal that really has none."], "caution": "Some of these results are doubtful; see the notes after them.", "structure": {"cell": {"a": 4.645, "c": 8.86}, "sites": [["Ni", "2a", 0, 0, 0], ["Ti", "2a", 0, 0, 0.3286], ["Mo", "2a", 0, 0, 0.6661], ["O", "4c", 0.189, 0.189, 0.5027], ["O", "4c", 0.2018, 0.2018, 0.82], ["O", "4c", 0.2061, 0.2061, 0.1729]], "relaxed_in": "r²SCAN+U (U = 2.4 eV on Ni, 1.4 eV on Ti and 2.7 eV on Mo)", "starting_structure": "a calculated one from the Alexandria database"}, "values": {"refractive_index_at_long_wavelengths": 2.61, "electronic_permittivity": 6.8, "refractive_index_at_589_nm": 2.85, "refractive_index_at_589_nm_by_polarisation": {"across c": 2.84, "along c": 2.86}, "birefringence_at_long_wavelengths": 0.057, "birefringence_at_589_nm": 0.02, "abbe_number": null, "onset_of_direct_absorption_at_1_per_μm_eV": 2.83, "onset_above_band_gap_eV": 0.2, "onset_of_direct_absorption_at_10_per_μm_eV": 3.01, "direct_absorption_at_589_nm_per_μm": 0, "efficiency_of_an_ideal_solar_cell_0.5_μm_thick_by_direct_absorption_percent": 6.3}, "ground_state": {"method": "r²SCAN+U", "program": "dft", "energy_above_hull_meV_per_atom": 57, "magnetic_order": "antiferromagnetic"}, "notes_on_the_results": {"notes": ["Every transition is moved up by 0.80 eV, which makes the least direct gap 2.66 eV, as in HSE06. The band gap in HSE06 is 2.63 eV, and without phonons nothing is absorbed between the two.", "The transition across r²SCAN+U's least direct gap is forbidden or nearly so: its Kane energy 2|p|²/m is under 0.01 eV. The first transition at that point whose mean Kane energy is 1 eV or more lies 1.47 eV higher.", "Some polarisation reaches 1 per μm at 2.81 eV, and at 2.94 eV all of them do, a spread of 0.13 eV. By axis, it is first reached at 2.82 eV across c and 2.94 eV along c.", "Up to 10 eV, the mean ε₂, smoothed, has peaks of 9.9 at 4.2 eV and 5.2 at 9.1 eV.", "The mean index rises by 0.2587 from 656 to 486 nm, for an Abbe number of 7.1, which doesn't count, since the crystal absorbs at or near those wavelengths.", "Sunlight (AM1.5G) offers 4.8 mA/cm² above the band gap of 2.63 eV, of which a film 500 nm thick on a mirror, with no reflection at its front, absorbs 3.0. With only the radiative loss of a perfect absorber with that gap, a film's efficiency would be 6.3%.", "The order of its spins splits polarisations that the given structure makes alike, so the spread of the onsets is unsure, and the birefringence may owe something to that order."]}, "run_times": {"this_property": ["HSE06 single point with band energies (36 atoms, 45 k-points, bands at 9 k-points, spin-polarised): 3.4 min on 32 vCPUs (AMD EPYC).", "r²SCAN+U single point with independent-particle optics, 2 runs (36 atoms, 96 k-points, spin-polarised): 2.4 min (1 k-point for the optics, 108 empty bands) and 55 min (151 empty bands) on 16 vCPUs (AMD EPYC).", "Together these used 17 vCPU-hours."]}}